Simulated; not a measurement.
{"material": "amorphous Sb₄₈Ge₁₇Te₃₅", "nominal_atomic_percent": {"Ge": 17.0, "Sb": 48.0, "Te": 35.0}, "how_its_cells_were_made": "A learned potential (a NEP) cooled 6 melts of about 100 atoms (starting temperature 1200 K) at 0.7 to 2.1 K/ps, under 0.3 GPa, and another, PET-MAD, annealed them. VASP, in r²SCAN+rVV10 without spin, then relaxed each glass's atoms and volume at 0 K. The melts were cooled under a load, which was chosen to bring six trial glasses near their measured densities. So fast a quench leaves more disorder than a real glass has, and the composition may really crystallise or unmix.", "cell": "Number 1 of 6. One cell's values scatter about the glass's.", "atoms_in_the_cell": {"Ge": 17, "Sb": 48, "Te": 35}, "structure": {"method": "A learned potential's quench, last relaxed in r²SCAN+rVV10 by our DFT code.", "cubic_cell_side_angstrom": 14.828, "positions_angstrom": {"Ge": [[9.56, 0.66, 3.12], [10.27, 7.31, 13.05], [8.42, 9.23, 1.95], [5.38, 3.8, 6.61], [13.39, 10.61, 13.34], [5.6, 2.99, 8.97], [13.1, 1.73, 2.23], [1.75, 6.98, 0.4], [1.69, 12.7, 3.16], [14.76, 8.79, 0.24], [11.69, 0.96, 8.18], [3.6, 10.71, 10.44], [2.89, 13.68, 14.64], [12.81, 13.39, 10.49], [5.1, 3.97, 11.22], [0.97, 5.06, 1.95], [11.59, 13.2, 0.23]], "Sb": [[0.71, 6.52, 6.12], [5.1, 11.75, 7.39], [14.02, 5.13, 4.09], [12.59, 13.8, 3.94], [10.26, 14.04, 9.84], [10.87, 7.25, 8.9], [0.74, 1.51, 9.05], [9.47, 3.5, 11.22], [10.74, 13.68, 6.17], [8.95, 11.04, 8.48], [3.95, 12.96, 4.56], [6.7, 14.04, 8.31], [11.72, 7.53, 4.2], [8.46, 13.01, 2.6], [5.61, 9.49, 9.17], [9.54, 5.81, 5.32], [10.44, 9.7, 10.5], [5.02, 3.65, 0.24], [4.04, 0.77, 3.44], [14.18, 9.3, 2.96], [7.84, 2.9, 5.53], [10.18, 9.93, 5.05], [3.8, 7.79, 7.64], [7.07, 2.89, 12.67], [11.47, 2.34, 5.3], [2.72, 3.74, 6.1], [8.1, 12.72, 14.21], [4.44, 0.63, 9.29], [3.08, 3.15, 12.93], [11.08, 11.82, 2.49], [8.17, 8.34, 11.72], [1.33, 5.51, 12.99], [1.77, 7.98, 3.86], [14.5, 11.7, 4.59], [5.44, 0.55, 12.03], [10.57, 11.52, 13.13], [8.28, 12.41, 5.39], [3.28, 9.79, 5.59], [5.06, 7.13, 3.03], [7.06, 13.04, 11.53], [2.12, 6.98, 10.62], [4.23, 8.08, 0.4], [2.55, 12.42, 8.68], [13.22, 4.86, 13.4], [13.53, 0.51, 12.3], [6.14, 6.21, 14.2], [11.58, 11.2, 7.27], [5.32, 11.78, 2.24]], "Te": [[4.91, 6.6, 11.28], [6.95, 10.14, 14.64], [2.34, 4.1, 8.88], [2.04, 9.39, 12.09], [12.51, 7.19, 11.61], [4.68, 11.88, 12.51], [2.69, 0.9, 6.02], [14.37, 2.54, 5.2], [8.22, 2.41, 8.78], [0.02, 3.02, 0.46], [10.12, 0.65, 12.22], [8.38, 6.13, 9.91], [1.43, 0.16, 11.44], [6.13, 9.55, 4.12], [10.86, 0.92, 0.68], [11.29, 4.58, 7.12], [11.32, 3.76, 2.78], [5.97, 6.32, 6.44], [1.54, 0.21, 2.02], [2.57, 11.14, 1.21], [1.24, 10.15, 7.67], [7.5, 2.37, 2.72], [14.06, 11.11, 10.76], [10.74, 9.23, 0.13], [13.26, 8.19, 6.52], [14.15, 13.02, 14.45], [13.07, 6.71, 0.74], [10.02, 4.94, 14.08], [8.8, 8.34, 7.0], [7.69, 6.51, 1.89], [5.31, 14.43, 0.69], [13.79, 14.04, 8.09], [3.36, 4.08, 2.64], [6.61, 0.18, 5.63], [13.18, 2.61, 10.18]]}}, "density": {"method": "The volume that VASP's r²SCAN+rVV10 gave after the learned potential's quench.", "known_error": "It was about 4% under the measured density in 32 chalcogenide glasses and films.", "g_per_cm3": 5.88}, "thermal_conductivity": {"method": "Calculated by the harmonic theory of Allen and Feldman, in r²SCAN+rVV10 without spin, by our plane-wave PAW DFT code. That relaxed the cell's atoms again at its volume, to 0.003 eV/Å, and found its force constants by perturbation theory, at 300 eV and Γ. They were interpolated to 4×4×4 wavevectors. The long-ranged forces of the Born charges are left out in this cell, where the filled and empty levels at that k-point, which may be a defect's, lie within 0.5 eV, and the levels there are smeared by 0.05 eV. A mode's diffusivity sums its couplings to the others by the heat flux, and we gave that sum's delta function a Gaussian's standard deviation of 0.3 meV, which is four spacings of the lower half of the modes. The modes have Bose–Einstein statistics, and the structure is frozen at every temperature. Anharmonicity, the long free paths of sound waves, any electrons' heat and a film's interfaces are left out.", "known_error": "It usually reads low, and it failed its check on changes. For about 35 chalcogenide glasses and films at room temperature, it gave a median of about 0.75 of the measured value, and 0.6 to 1.15 for eight in ten. Most bulk selenides read about 0.7, as did Ge₂Sb₂Te₅, the best-measured film, while one laboratory's films and two Te-rich glasses mostly read high. It followed the changes among bulk Ge–Ga–Se glasses, but among like tellurides it did worse than assuming none. Other temperatures are unchecked, and many such glasses soften or crystallise below 600 K.", "at_300_k_w_per_m_k": 0.157, "along_x_y_and_z_at_300_k_w_per_m_k": [0.141, 0.17, 0.159], "by_temperature_w_per_m_k": {"100 K": 0.147, "150 K": 0.153, "200 K": 0.155, "250 K": 0.156, "300 K": 0.157, "400 K": 0.157, "500 K": 0.157, "600 K": 0.158}}, "notes_on_the_results": {"remarks": ["1 of the 6 melts showed Bragg peaks at first, and ended amorphous only when cooled again, faster."]}, "run_times": ["r²SCAN+rVV10 relaxation, perturbation theory and Allen–Feldman sums in our DFT code (100 atoms): 2,917 s on 16 vCPUs (AMD EPYC)."]}